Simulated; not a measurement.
{"formula": "KNa5H6", "space_group": "C2/m", "property": "refractive index and optical absorption", "method": {"name": "r²SCAN by independent particles, moved to HSE06's gap, without excitons, local fields, phonons or spin–orbit coupling", "program": "dft", "known_error": "In our tests on 54 crystals with direct gaps over 1.2 eV, it missed the refractive index measured below the gap by 3% on average, while Abbe numbers were about a quarter too high, and absorption near the edge was often only half the measured."}, "notes": ["The remaining notes are on the crystal's structure and ground state.", "The gap in r²SCAN is typically 20 to 30% too narrow, by our tests."], "values": {"refractive_index_at_long_wavelengths": 1.65, "electronic_permittivity": 2.71, "refractive_index_at_589_nm": 1.7, "birefringence_at_long_wavelengths": 0.004, "birefringence_at_589_nm": 0.005, "abbe_number": 18, "onset_of_direct_absorption_at_1_per_μm_eV": 4.72, "onset_above_band_gap_eV": 0.25, "onset_of_direct_absorption_at_10_per_μm_eV": 5.24, "direct_absorption_at_589_nm_per_μm": 0, "efficiency_of_an_ideal_solar_cell_0.5_μm_thick_by_direct_absorption_percent": 0.0}, "structure": {"cell": {"a": 6.078, "b": 10.552, "c": 6.053, "beta": 109.4}, "sites": [["K", "2a", 0, 0, 0], ["Na", "2d", 0, 0.5, 0.5], ["Na", "4g", 0, 0.3324, 0], ["Na", "4h", 0, 0.1719, 0.5], ["H", "4i", 0.2659, 0, 0.7317], ["H", "8j", 0.2353, 0.3216, 0.7449]], "relaxed_in": "r²SCAN", "starting_structure": "a calculated one from the Alexandria database"}, "ground_state": {"method": "r²SCAN", "program": "dft", "energy_above_hull_meV_per_atom": 24, "magnetic_order": "none"}, "notes_on_the_results": {"notes": ["Every transition is moved up by 0.51 eV, which makes the least direct gap 4.56 eV, as in HSE06. The band gap in HSE06 is 4.47 eV, and without phonons nothing is absorbed between the two.", "The transition across r²SCAN's least direct gap, at Γ, is weak: its Kane energy 2|p|²/m is 0.19 eV, as a mean over polarisations. That is summed over the 2 transitions within about 0.03 eV of the lowest. The first transition at that point whose mean Kane energy is 1 eV or more lies 0.65 eV higher.", "Some polarisation reaches 1 per μm at 4.67 eV, and at 5.05 eV all of them do, a spread of 0.38 eV. The first polarisation lies at 36° from c and the last along b, 90° apart.", "Up to 12 eV, the mean ε₂, smoothed by 0.1 eV, has a peak of 6.7 at 6.7 eV.", "The onsets share the error of HSE06's gap. In our tests on crystals other than halides to which it gave 4 to 6 eV, HSE06 missed 14 measured band gaps by 0.4 eV on average, nearly always too narrow, and 28 edges of absorption by as much, either way."]}, "run_times": {"this_property": ["HSE06 single point with band energies (12 atoms, 3×3×3 k-mesh, bands at 7 k-points): 9 s on 16 vCPUs (Intel Xeon).", "r²SCAN single point with independent-particle optics (12 atoms, 96 k-points, 24-point k-mesh for the optics, 69 bands, k·p interpolation between the k-points): 55 s on 4 vCPUs (Intel Xeon).", "r²SCAN single point with independent-particle optics (12 atoms, 96 k-points, 1 k-point for the optics, 22 empty bands): 17 s on 4 vCPUs (Intel Xeon).", "Together these used 7.2 vCPU-minutes."]}}